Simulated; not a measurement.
{"material": "amorphous As₃₁Te₆₉", "family": "selector and phase-change alloys", "design": {"base": "Te", "second": "As", "second_percent": 31, "third": null, "third_percent": 0, "fourth": null, "fourth_percent": 0}, "nominal_atomic_percent": {"As": 31.0, "Te": 69.0}, "method": "A learned potential (a NEP) cooled 6 melts of about 100 atoms (starting temperature 1200 K) at 0.7 K/ps, under 0.3 GPa, and another, PET-MAD, annealed them. r²SCAN+rVV10 then relaxed each glass's atoms and volume at 0 K. The melts were cooled under a load, which was chosen to bring six trial glasses near their measured densities. So fast a quench leaves more disorder than a real glass has, and the composition may really crystallise or unmix. VASP then calculated the cells in r²SCAN+rVV10 at one k-point, without spin. A cell counts as relaxed if no force is over 0.15 eV/Å. A learned potential proposes how the ions follow a strain or a field, and directions in which it slides are pinned. That can leave one cell's modulus a fifth too high. The moduli are Voigt's averages, an upper bound. Neighbours are counted within 0.4 Å of the sum of their covalent radii but not across four-membered rings, and their means are over the atoms. The mean bond length averages each kind of bond's median. The formation energy is from the elements' crystals and molecules, whose runs had their own cutoff and k-meshes, with no correction. The electrons' responses are plain r²SCAN's. The spectrum is of independent electrons on a finer mesh, with the empty bands raised by HSE06's shift. Tauc's line is fitted where α is 100,000 to 400,000 per cm. The index is at 1550 nm, from that spectrum alone. The index leaves out the defects' absorption, below the Tauc gap or under 0.25 eV in r²SCAN. A nearly gapless cell's index can be a fifth from the others'.", "check_against_measurements": {"summary": "Against measurements on chalcogenide films and glasses, this method's mean error, and its root-mean-square error in a change, were: density 3% low and 4% (32 cases, and 1 with no value); Young's modulus 14% low and 20% (32 cases); index 7% high and 11% (18 cases); dielectric constant κ 4% high and 24% (8 cases, and 2 with no value); Tauc gap 22% low and 29% (27 cases). Over amorphous materials of all sorts, they were 1% high and 2% for 50 bond lengths, and 1% high and 13% for 53 coordination numbers. Between like materials the Tauc gap did no better than predicting no change. There were too few cases to judge dielectric constant κ. No formation energy or thermal conductivity was compared.", "properties": {"density": {"bar": "met", "least_change_taken_as_resolved": "10%"}, "Young's modulus": {"bar": "missed, with an error in a change of 20%, against a bar of 13% and 44% for predicting no change", "least_change_taken_as_resolved": "22%"}, "refractive index": {"bar": "missed, with an error in a change of 11%, against a bar of 3.5% and 22% for predicting no change", "least_change_taken_as_resolved": "13%"}, "mean bond length": {"bar": "missed, with an error in a change of 2.7% among films, against a bar of 2% and 22% for predicting no change", "least_change_taken_as_resolved": "4%"}, "mean coordination number": {"bar": "missed, with an error in a change of 13% (15% among films), against a bar of 10% and 69% for predicting no change", "least_change_taken_as_resolved": "17%"}}, "failed": {"Tauc gap, between like materials": "an error in a change of 29%, against a bar of 9% and 24% for predicting no change"}}, "remarks": ["Tauc's line is fitted to the cells' mean r²SCAN spectrum of independent electrons, raised by that much, where α is 100,000 to 400,000 cm⁻¹."], "density_g_per_cm3": {"mean": 5.526, "standard_error": 0.027, "cells": 6}, "youngs_modulus_gpa": {"mean": 20.749, "standard_error": 0.24, "cells": 6}, "refractive_index": {"mean": 4.605, "standard_error": 0.1, "cells": 4}, "tauc_gap_ev": {"mean": 0.695, "standard_error": 0.033, "cells": 4}, "mean_coordination": {"mean": 2.433, "standard_error": 0.021, "cells": 6}, "mean_bond_length_angstrom": {"mean": 2.709, "standard_error": 0.007, "cells": 6}, "formation_energy_ev_per_atom": {"mean": 0.122, "standard_error": 0.002, "cells": 6}, "reuss_lower_bound_on_youngs_modulus_gpa": 19.026, "neighbours": {"As": {"As": {"number": 1.215, "median_distance_angstrom": 2.504}, "Te": {"number": 1.801, "median_distance_angstrom": 2.656}}, "Te": {"As": {"number": 0.809, "median_distance_angstrom": 2.656}, "Te": {"number": 1.362, "median_distance_angstrom": 2.854}}}, "spectrum": {"note": "Near and below the gap it includes the defect states that so fast a quench leaves.", "photon_energy_ev": [0.2, 0.7, 1.2, 1.7, 2.2, 2.7, 3.2, 3.7], "epsilon_2": [0.0, 6.759, 8.667, 16.34, 19.206, 18.523, 15.952, 13.063]}, "notes_on_the_results": {"remarks": ["Cell 1 gave no response to a field. Its gap in r²SCAN is under 0.25 eV, which is too narrow for a finite field.", "Cell 2 gave no response to a field. Its gap in r²SCAN is under 0.25 eV, which is too narrow for a finite field.", "Cell 3 gave no response to a field. Its gap in r²SCAN is under 0.25 eV, which is too narrow for a finite field.", "Cell 4 gave no response to a field. Its gap in r²SCAN is under 0.25 eV, which is too narrow for a finite field.", "HSE06's highest filled and lowest empty levels at Γ, which may be a defect's, lie 0.28, 0.48, 0.38, 0.44 eV apart in the cells. It puts the six levels on each side of the gap 0.28 eV further apart, on average, than r²SCAN does.", "The cells' own indices are 4.502, 4.734, 4.801, 4.374, and those cells' mean density is 5.501 g/cm³.", "These cells' mean spectrum absorbs at the index's wavelength (α is about 50,000 cm⁻¹), so that figure is the real part."]}, "run_times": ["melt and quench on a learned NEP in LAMMPS, and an anneal on PET-MAD-S 1.6, 6 runs (97 to 103 atoms): 899 to 994 s each on 4 vCPUs (AMD EPYC).", "r²SCAN+rVV10 relaxation in VASP, 6 runs (97 to 103 atoms): 755 to 2,173 s each on 16 vCPUs (AMD EPYC, Intel Xeon).", "a step, with no result, 4 runs: 63 to 133 s each on 16 vCPUs (AMD EPYC, Intel Xeon).", "r²SCAN+rVV10 elastic constants in VASP, 6 runs (97 to 103 atoms): 887 to 1,530 s each on 16 vCPUs (AMD EPYC, Intel Xeon).", "HSE06 levels in VASP, 4 runs (97 to 103 atoms): 192 to 306 s each on 16 vCPUs (AMD EPYC, Intel Xeon).", "r²SCAN optical spectrum in VASP, 4 runs (97 to 103 atoms): 435 to 1,107 s each on 16 vCPUs (AMD EPYC, Intel Xeon)."]}